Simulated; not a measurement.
{"formula": "HfSe3", "space_group": "P2_1/m", "property": "relaxed structure and formation energy", "method": {"name": "r²SCAN+rVV10", "program": "dft", "known_error": "On layered crystals in our tests, it missed measured formation enthalpies by 0.08 eV per atom and volumes by 1.9% on average. Its competing phases and elements may have used any of our builds. Put on one zero, their energies agreed within 0.13 meV per atom in nine of ten, but about one magnetic run in fifty ended in another state."}, "notes": ["A learned potential took the relaxation's first steps, and DFT finished it. No distortion of lower symmetry was looked for, except any that an order of spins or orbitals brings, so the crystal may be unstable against one.", "The values with spin–orbit coupling rest on a further run, with no atom moved. All the others leave it out.", "The hull is built from a list of measured and predicted phases of these elements, in the same method. Most of those were relaxed by a learned potential and then loosely by DFT, which in a few left the potential's cell as it was.", "In our tests the cohesive energies of 22 transition metals missed by 0.4 eV per atom on average, and a compound carries its elements' errors in proportion.", "A label such as Se1 counts that element's sites, in the structure's order.", "The formation energy is relative to hcp Hf and trigonal Se.", "Our list of phases has no other structure of this formula, so none was compared.", "With spin–orbit coupling a gap in r²SCAN+rVV10 is usually too narrow, so it needn't be nearer the real one than the gap without."], "caution": "Some of these results are doubtful; see the notes after them.", "structure": {"cell": {"a": 5.404, "b": 3.726, "c": 9.464, "beta": 97.66}, "sites": [["Hf", "2e", 0.214, 0.25, 0.3435], ["Se", "2e", 0.047, 0.25, 0.8259], ["Se", "2e", 0.6117, 0.25, 0.8307], ["Se", "2e", 0.7372, 0.25, 0.4469]], "relaxed_in": "r²SCAN+rVV10", "before_relaxation": {"source": "a calculated one from the Materials Project", "space_group": "P2_1/m", "cell": {"a": 5.454, "b": 3.735, "c": 9.636, "beta": 97.46}, "sites": [["Hf", "2e", 0.2152, 0.25, 0.3469], ["Se", "2e", 0.04, 0.25, 0.8211], ["Se", "2e", 0.6086, 0.25, 0.8223], ["Se", "2e", 0.7378, 0.25, 0.448]]}}, "values": {"formation_energy_eV_per_atom": -1.173, "energy_above_hull_meV_per_atom": 0, "cohesive_energy_eV_per_atom": 4.87, "band_gap_eV": 0.52, "gap_is_direct": false, "least_direct_gap_eV": 0.81, "density_g_per_cm3": 7.3, "volume_Å3_per_atom": 23.61, "magnetic_order": "none", "formation_energy_with_spin_orbit_eV_per_atom": -1.169, "band_gap_with_spin_orbit_eV": 0.41, "least_direct_gap_with_spin_orbit_eV": 0.77, "dimensions_of_bonding": 2, "is_polar": false, "nearest_neighbours_Å": {"Se–Se": 2.36, "Hf–Se": 2.71}, "neighbours": {"Hf": "8 Se at 2.71 to 2.88 Å", "Se1": "1 Se at 2.36 Å and 2 Hf at 2.73 Å", "Se2": "1 Se at 2.36 Å and 2 Hf at 2.74 Å", "Se3": "4 Hf (2 at 2.71, 1 at 2.87 and 1 at 2.88 Å)"}, "shortest_distances_of_other_pairs_Å": {"Hf–Hf": 3.73}, "lowest_mixture_of_other_formulas": [{"formula": "HfSe2", "space_group": "P-3m1", "share_of_atoms": 0.75, "formation_energy_eV_per_atom": -1.545, "structure_is_from": "the Materials Project"}, {"formula": "Se", "share_of_atoms": 0.25}], "energy_above_that_mixture_meV_per_atom": -14}, "measured": ["Measured: band gap 1.02 eV."], "notes_on_the_results": {"notes": ["With a gap as narrow as this crystal's, r²SCAN+rVV10 can put the wrong valley lowest, as it does in Ge.", "Through its 8 Se, Hf shares faces with 2 Hf, edges with 4 Hf, and corners with 2 Hf.", "The strongest bonds, judged by their lengths, form layers, and the shortest contact between those is Se–Se at 3.88 Å.", "No moments survive from a start with parallel spins.", "The band gap is indirect, from a point near k = (0.12, 0, 0.02) to the zone-boundary point k = (0.5, 0, 0). The least direct gap lies at the zone-boundary point k = (0.5, 0, 0). Here k is in the reciprocal axes of the conventional cell.", "At its size, the gap in r²SCAN+rVV10 is typically 20 to 40% too narrow, by our tests, and can be under half the real one."]}, "run_times": {"relaxation_and_ground_state": ["r²SCAN+rVV10 single point, 3 runs (8 atoms): from 8 s (48 k-points, spin-polarised) to 10 s (256 k-points) on 4 vCPUs (AMD EPYC), summing to 26 s.", "r²SCAN+rVV10 relaxation, 2 runs (8 atoms): 28 s (210 k-points, 5 steps) and 60 s (96 k-points, 7 steps) on 4 vCPUs.", "r²SCAN+rVV10 single point with band energies (8 atoms, 126 k-points, bands at 191 k-points): 6 s on 16 vCPUs (AMD EPYC).", "r²SCAN+rVV10 single point with band energies, 2 runs (8 atoms, 126 k-points): 13 s (bands at 24 k-points) and 13 s (bands at 19 k-points) on 4 vCPUs (AMD EPYC).", "r²SCAN+rVV10+SOC single point with band energies, 2 runs (8 atoms, 72 k-points): 7 s (bands at 14 k-points) and 21 s (with a search for the band edges over many further k-points) on 16 vCPUs.", "Together these used 18 vCPU-minutes."]}}